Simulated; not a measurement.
{"formula": "K2CdPb", "space_group": "Cmcm", "property": "surface energy and band edges", "of": {"face": "(0 0 1)", "termination": "half a plane of Cd, with K2Pb at 1.63 Å beneath it as cut"}, "method": {"name": "r²SCAN on a slab, with HSE06 for the band edges that are marked so", "program": "dft", "known_error": "In our tests on ten faces, ionisation energies were on average 0.4 eV off in HSE06 and 0.8 in r²SCAN, and up to 1.1 and 1.7 too low (MgO), and seven faces' affinities 0.3 and 0.4 eV off on average, and up to 0.9 and 1.2; the surface energy is untested."}, "notes": ["The band edges given are the crystal's own.", "The surface stress is rough: in our test on one face of a metal, it went from 0.8 to 1.9 N/m with the mesh and the thickness.", "The cut leaves half of one plane on each side, and a face that ends in a whole plane can have very different values.", "The slab is bare and stoichiometric. A learned potential (PET-OMat) chose its cut and starting positions, from which r²SCAN relaxed it, with its middle held. A reconstruction may have been missed.", "The remaining notes are on the crystal's structure and ground state.", "A measured crystal that otherwise matches it is reported with a distortion to a lower symmetry, which the calculated one lacks.", "The crystal's relaxation began in space group Ama2 with 8 atoms in the primitive cell, and ended within 0.03 Å of the higher symmetry of space group Cmcm.", "The ground state's two gaps alone don't show whether spin–orbit coupling has inverted the bands.", "Without spin–orbit coupling, the gap in r²SCAN of a compound of Pb, Bi or Po can be far wider than the real one, as it is in PbTe and Bi₂Te₃."], "caution": "Some of these results are doubtful; see the notes after them.", "values": {"surface_energy_J_per_m2": 0.43, "ionisation_energy_eV": 3.03, "electron_affinity_eV": 2.91, "ionisation_energy_hse06_eV": 3.04, "electron_affinity_hse06_eV": 2.83, "work_function_eV": 3.03, "gap_at_face_eV": 0.0, "tensile_surface_stress_averaged_over_directions_N_per_m": 0.1, "outer_atoms_move_out_from_slab_middle_A": {"Cd": -0.43}}, "structure": {"cell": {"a": 11.027, "b": 8.646, "c": 6.504}, "sites": [["K", "8g", 0.1736, 0.354, 0.25], ["Cd", "4a", 0, 0, 0], ["Pb", "4c", 0, 0.7285, 0.25]], "relaxed_in": "r²SCAN", "starting_structure": "a measured one from the Crystallography Open Database", "slab": {"atoms": 48, "thickness_A": 19.5, "surface_cell": {"a": 7.01, "b": 14.01, "gamma": 76.2}}}, "ground_state": {"method": "r²SCAN", "program": "dft", "energy_above_hull_meV_per_atom": 0, "magnetic_order": "none"}, "notes_on_the_results": {"notes": ["The face has states of its own at the Fermi level. Moments or a larger reconstruction could open a gap and lower the energy.", "HSE06 was run on a mesh that is coarse for a slab with no gap, so its band edges are less sure.", "The cut breaks 8.4 K–Pb (3.84 Å) and 2.1 Cd–Pb (2.86 Å) bonds per nm², besides 8.4 K–Cd (3.96 to 4.15 Å), 8.4 K–K (4.08 to 4.12 Å) and 2.1 Cd–Cd (3.25 Å) contacts, for the two new faces together.", "The values leave out spin–orbit coupling, which takes the crystal's gap from 0.12 to 0.24 eV, and can move both band edges. If it inverts the bands, the real face may have states that cross the gap.", "Another cut of this face gives 0.44 J/m², as the mean of its two sides."]}, "run_times": {"this_property": ["The learned potential PET-OMat, first guess at the structure, which DFT may not use (8 atoms): 8 s on 4 vCPUs (AMD EPYC).", "The learned potential PET-OMat, screening and relaxations of candidate slabs, 3 runs (at most 128 atoms): from 37 s (1 face) to 3.1 min (14 faces) on 16 vCPUs (AMD EPYC), summing to 4.4 min.", "r²SCAN relaxation in a fixed cell, 10 runs (cell with vacuum): from 11 s (24 atoms, 12 k-points, 4 steps) to 2.8 min (48 atoms, 18 k-points, 4 steps) on 16 vCPUs, summing to 9.9 min.", "r²SCAN single point, 12 runs: from 20 s (16 atoms, 64 k-points, cell with vacuum) to 3.8 min (48 atoms, 32 k-points, cell with vacuum) on 16 vCPUs, summing to 12 min.", "r²SCAN single point, 7 runs: from 21 s (8 atoms, 96 k-points) to 64 s (16 atoms, 20 k-points, cell with vacuum) on 4 vCPUs (Intel Xeon), summing to 3.9 min.", "r²SCAN single point with band energies, 2 runs (20 k-points, bands at 16 k-points, cell with vacuum): 49 s (24 atoms) and 94 s (32 atoms) on 16 vCPUs (Intel Xeon).", "r²SCAN single point with band energies, 2 runs (8 atoms, bands at 1 k-point): 18 s (60 k-points) and 18 s (64 k-points) on 4 vCPUs (Intel Xeon).", "HSE06 single point with band energies (8 atoms, 60 k-points, bands at 3 k-points): 22 s on 16 vCPUs (AMD EPYC).", "HSE06 single point with band energies (8 atoms, 60 k-points, bands at 5 k-points): 35 s on 16 vCPUs (AMD EPYC).", "HSE06 single point, 4 runs (cell with vacuum): from 26 s (16 atoms, 9 k-points) to 2.0 min (32 atoms, 6 k-points) on 16 vCPUs, summing to 4.7 min.", "Together these used 9.4 vCPU-hours.", "These runs were for 4 cuts of its faces together."]}}